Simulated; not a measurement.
{"formula": "HgIn2F2", "space_group": "I4/mmm", "property": "band gap", "method": {"name": "HSE06, without phonons or spin–orbit coupling, but for the values that name the coupling", "program": "dft", "known_error": "In our tests HSE06 closed several narrow gaps, of up to 0.3 eV, and an optical one of 0.75 eV. A zero can also be false where the real crystal has a lower symmetry."}, "notes": ["The calculation keeps the crystal's symmetry, so it could miss a gap that needs orbitals or charges to order, or atoms to pair."], "structure": {"cell": {"a": 3.917, "c": 13.877}, "sites": [["Hg", "2a", 0, 0, 0], ["In", "4e", 0, 0, 0.3537], ["F", "4d", 0, 0.5, 0.25]], "relaxed_in": "r²SCAN", "starting_structure": "a calculated one from the Alexandria database"}, "values": {"band_gap_eV": 0.0, "band_gap_with_spin_orbit_eV": 0.0}, "ground_state": {"method": "r²SCAN", "program": "dft", "energy_above_hull_meV_per_atom": 36, "band_gap_eV": 0.0, "band_gap_with_spin_orbit_eV": 0.0, "magnetic_order": "none"}, "notes_on_the_results": {"notes": ["When HSE06 is made self-consistent with spin–orbit coupling, there is still no gap."]}, "run_times": {"this_property": ["HSE06 single point with band energies (5 atoms, 147 k-points, bands at 3 k-points): 7 s on 16 vCPUs (Intel Xeon).", "r²SCAN+SOC single point with band energies (5 atoms, 243 k-points, with a search for the band edges over many further k-points): 10 s on 16 vCPUs (Intel Xeon).", "HSE06+SOC single point with band energies (5 atoms, 147 k-points, bands at 2 k-points): 36 s on 16 vCPUs (AMD EPYC).", "Together these used 14 vCPU-minutes."]}}